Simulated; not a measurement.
{"formula": "Cr4P3", "space_group": "Cmcm", "property": "magnetic ground state among collinear orders", "method": {"name": "r²SCAN", "program": "dft", "known_error": "On metals of V to Ni other than oxides and halides in our tests, it told rightly whether a magnet has a net moment or is an antiferromagnet in 82 of 96, made strong magnets' net moments 14% too large on average, and gave moments to 13 of 22 that have no magnetic order. Its competing phases and elements may have used any of our builds. Put on one zero, their energies agreed within 0.13 meV per atom in nine of ten, but about one magnetic run in fifty ended in another state."}, "notes": ["The moments are spins alone, and a site's is that within a sphere whose radius is about 0.4 of its atom's shortest bond.", "A label such as Cr1 counts that element's sites, in the structure's order.", "r²SCAN puts the magnetic metals Cr, Fe and Co too low in energy beside many of their compounds, so one that has been made can seem unstable, most of all where that element is among its competing phases.", "Plain r²SCAN's moments in the antiferromagnetic metals that we tested were about right where the measured ones are large, but 1 to 2 μB too high where those are about 2 μB or less. Plain r²SCAN also gives moments, small or large, to many metals that have no magnetic order.", "r²SCAN's large moments on Cr made several metals' volumes over 5% too large in our tests."], "caution": "Some of these results are doubtful; see the notes after them.", "structure": {"cell": {"a": 3.436, "b": 12.792, "c": 17.348}, "sites": [["Cr", "4a", 0, 0, 0], ["Cr", "4c", 0, 0.0552, 0.25], ["Cr", "8f", 0, 0.2622, 0.1632], ["Cr", "8f", 0, 0.3378, 0.5297], ["Cr", "8f", 0, 0.4629, 0.1179], ["P", "4c", 0, 0.4201, 0.25], ["P", "4c", 0, 0.698, 0.25], ["P", "8f", 0, 0.0919, 0.1143], ["P", "8f", 0, 0.1583, 0.5735]], "relaxed_in": "r²SCAN", "starting_structure": "a guess, made by putting other elements into another crystal's structure, and relaxing or resizing it with learned potentials"}, "values": {"magnetic_order": "antiferromagnetic", "kind_of_order_is_decided_in_this_method": true, "net_moment_μB_per_formula_unit": 0.0, "site_moments_μB": {"Cr1": [0.36, -0.36], "Cr2": [2.36, -2.36], "Cr3": [2.48, -2.48], "Cr4": [2.69, -2.69], "Cr5": [2.36, -2.36], "P1": [0.06, -0.06], "P2": [0.07, -0.07]}, "list_of_orders": [{"order": "the ground state's order (spins opposed in all of the Cr3–Cr5 pairs at 2.69 Å, none of the Cr1–Cr5 pairs at 2.71 Å, all of the Cr1–Cr4 pairs at 2.74 Å and all of the Cr2–Cr3 pairs at 3.05 Å)", "energy_meV_per_magnetic_atom": -186}, {"order": "spins opposed in none of the Cr3–Cr5 pairs at 2.69 Å, none of the Cr1–Cr5 pairs at 2.71 Å, all of the Cr1–Cr4 pairs at 2.74 Å and all of the Cr2–Cr3 pairs at 3.05 Å", "energy_meV_per_magnetic_atom": -136}, {"order": "spins opposed in all of the Cr3–Cr5 pairs at 2.69 Å, all of the Cr1–Cr5 pairs at 2.71 Å, none of the Cr1–Cr4 pairs at 2.74 Å and none of the Cr2–Cr3 pairs at 3.05 Å", "energy_meV_per_magnetic_atom": -90}, {"order": "parallel spins on Cr2, Cr3, Cr4 and Cr5 with Cr1 opposed", "energy_meV_per_magnetic_atom": 0}]}, "ground_state": {"method": "r²SCAN", "program": "dft", "energy_above_hull_meV_per_atom": 1}, "notes_on_the_results": {"notes": ["By their coarse meshes of k-points, the list's energies can be several meV off.", "Spins are opposed in all of the Cr3–Cr5 pairs at 2.69 Å and in all of the Cr4–Cr5 pairs at 2.97 Å.", "This is the lowest state found from 95 collinear starts. The list's distances and energies, per magnetic atom, are from rougher runs with fewer k-points, on one structure close to the final one. With the two compared states relaxed and with the full k-points, this state lies 66 meV per magnetic atom below the state that parallel spins led to. Some spins of a parallel start turned over by themselves, so there is no relaxed parallel state to compare with. The list leaves out further states, from −77 up. The atoms that count as magnetic here are 7/8 of the Cr."]}}